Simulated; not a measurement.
{"formula": "Sr3MnSnO7", "space_group": "I4mm", "property": "band gap and magnetic moments under pressure", "method": {"name": "r²SCAN+U (U = 1.7 eV on Mn), from cells of slightly less and more volume with the shape and atoms relaxed, at 0 K", "program": "dft", "known_error": "In our tests of r²SCAN on nine mostly stiff crystals without moments, the gap's dE/d ln V was on average 1.0 eV from the measured one and its dE/dP 7 meV per GPa, though a soft crystal's error per GPa can be many times that, and those tests say nothing of a magnet's slopes."}, "notes": ["The slopes leave out spin–orbit coupling, which can change them.", "The remaining notes are on the crystal's structure and ground state.", "In our tests on oxides, the gap in r²SCAN with a U missed measured ones by 0.5 eV on average, and was about as often too wide as too narrow.", "r²SCAN+U can choose the wrong magnetic order, or give one to a crystal that really has none."], "caution": "Some of these results are doubtful; see the notes after them.", "values": {"gap_slope_with_pressure_meV_per_GPa": 29.0, "gap_slope_with_log_volume_eV": -4.19, "least_direct_gap_slope_with_log_volume_eV": -4.19, "log_moment_slope_with_log_volume": 0.47, "hydrostatic_bulk_modulus_GPa": 144}, "structure": {"cell": {"a": 3.942, "c": 20.384}, "sites": [["Sr", "2a", 0, 0, 0], ["Sr", "2a", 0, 0, 0.1751], ["Sr", "2a", 0, 0, 0.3698], ["Mn", "2a", 0, 0, 0.5825], ["Sn", "2a", 0, 0, 0.7781], ["O", "2a", 0, 0, 0.4907], ["O", "2a", 0, 0, 0.6758], ["O", "2a", 0, 0, 0.8802], ["O", "4b", 0, 0.5, 0.0842], ["O", "4b", 0, 0.5, 0.277]], "relaxed_in": "r²SCAN+U (U = 1.7 eV on Mn)", "starting_structure": "a calculated one, made by putting other elements into a structure from the Materials Project or the Crystallography Open Database and relaxing it with the learned potential PET-OMat"}, "ground_state": {"method": "r²SCAN+U", "program": "dft", "energy_above_hull_meV_per_atom": 47, "band_gap_eV": 0.72, "band_gap_with_spin_orbit_eV": 0.72, "magnetic_order": "antiferromagnetic"}, "notes_on_the_results": {"notes": ["With 2% less and more volume (steps of 0.02 in ln V), and the shape and atoms relaxed, in the same magnetic order, the pressure changes by +3.03 and −2.75 GPa, which is a bulk modulus of 144 GPa. Each 1% of volume changes a by 0.33% and c by 0.33%.", "The r²SCAN+U gap changes by +85 meV when squeezed and by −82 meV when stretched, so dE/d ln V is −4.19 eV and dE/dP is 29.0 meV per GPa.", "The gap stays direct, so the least direct gap has nearly the same slope.", "The integral of the spin density's size, which is 0.28 μB per atom, changes by −0.92% when squeezed and by +0.97% when stretched, so d ln m/d ln V is 0.47.", "Its elastic constants didn't settle whether the structure is mechanically stable, and these results are for it with its symmetry kept."]}, "run_times": {"this_property": ["r²SCAN+U relaxation in a fixed cell, 6 runs (24 atoms, 128 k-points, spin-polarised): from 39 s (3 steps) to 2.5 min (6 steps) on 16 vCPUs, summing to 8.0 min.", "r²SCAN+U single point with band energies, 3 runs (24 atoms, 128 k-points, spin-polarised): from 33 s (bands at 28 k-points) to 40 s (bands at 52 k-points) on 16 vCPUs (AMD EPYC), summing to 1.8 min.", "Together these used 2.6 vCPU-hours."]}}